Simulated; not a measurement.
{"formula": "SrCu5P3", "space_group": "Cmcm", "property": "Bader charges", "method": {"name": "r²SCAN, with Bader's analysis of the density", "program": "our DFT code", "known_error": "In our tests on over 100 crystals, our DFT code's and VASP's mean charges of an element differed by 0.01 e in the median, and by about 0.3 e at most, in perchlorates, where our DFT code's match a calculation with all the electrons."}, "notes": ["Sites are numbered by element in the order of the structure's list, and are given only where an element's atoms differ by 0.05 e or more.", "A Bader charge is not an oxidation state: in a salt it's usually smaller, and in an alloy it also counts how the atoms share the space.", "Our own script averages the atoms' charges, and gives any maximum of the density on a bond between two like atoms of a non-metal or metalloid to those atoms.", "Electrons between the atoms, as in an electride, count as an atom's unless the density has a maximum there."], "structure": {"cell": {"a": 3.797, "b": 12.123, "c": 11.791}, "sites": [["Sr", "4c", 0, 0.1629, 0.25], ["Cu", "4a", 0, 0, 0], ["Cu", "8f", 0, 0.1926, 0.5646], ["Cu", "8f", 0, 0.4456, 0.1457], ["P", "4c", 0, 0.8802, 0.25], ["P", "8f", 0, 0.3803, 0.5459]], "relaxed_in": "r²SCAN", "starting_structure": "a calculated one from the Alexandria database"}, "values": {"mean_charges_e": {"Sr": 1.43, "Cu": 0.24, "P": -0.88}, "charges_of_unlike_sites_e": {"Cu1": 0.28, "Cu2": 0.24, "Cu3": 0.22}, "mean_basin_volumes_Å3": {"Sr": 17.9, "Cu": 12.1, "P": 19.1}}, "ground_state": {"method": "r²SCAN", "program": "our DFT code", "energy_above_hull_meV_per_atom": 0, "magnetic_order": "none"}, "run_times": {"this_property": ["Our DFT code, r²SCAN single point with Bader charges (18 atoms, 324 k-points): 30 s on 16 vCPUs (Intel Xeon)."]}}